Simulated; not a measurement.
{"formula": "SnO", "space_group": "P4/nmm", "property": "a dopant's or impurity's charge states, levels and formation energy", "of": {"defect": "As on Sn's site"}, "series": ["Guests on Sn's site in SnO (P4/nmm)", "As on Sn's site in different crystals"], "results": {"r²SCAN+rVV10": {"method": {"name": "r²SCAN+rVV10 supercell at one k-point, searched from several starting structures in PBEsol, corrected for its size, and set against HSE06's band edges, with the energies of the states that are stable or nearly so from a larger supercell of 100 atoms at four k-points", "program": "VASP 6.6.1 for the supercells and the alignment of the band edges, and our DFT code for the host's permittivities, gap in HSE06 and competing phases, with our own scripts for the search, the relaxations and the size correction", "known_error": "As it's run here, 16 levels of single donors were 0.12 eV from measured ones on average, or 39% of their mean depth. It gave no value for 4 more, which may be the harder ones. For impurities of all sorts it missed our pass mark in Ge, since it lacked over a fifth of the levels and it often mistook the change from one guest to another: 29 levels were 24% of the gap off on average, and mostly too high. The tests of the method as it's run here weren't blind: the calculation, and our rules for which values count, were refined after results on those cases had been seen, though nothing was fitted to them. With earlier builds and no larger supercell, a blind test missed our pass mark on 20 donors, whose depths were 0.15 eV from measured ones on average (75% of the mean depth). Formation energies were checked only for 8 interstitial 3d metals in Si, and were 0.43 eV (16%) from measured ones on average, and mostly too low.", "formation_energies": "They are VASP's, all raised by 0.03 eV, which is our DFT code's difference from it on single points at a charge of +1, each with its own elements. That is because VASP's PAW files here are lighter."}, "values": {"host_band_gap_in_HSE06_eV": 0.27, "stable_charges": [1, 0], "transition_levels": [{"charges": "+1/0", "rests_on": "a hydrogen-like model with r²SCAN's band mass", "above_valence_band_eV": 0.26, "below_conduction_band_eV": 0.01, "kind": "shallow donor"}], "formation_energy_with_fermi_level_at_valence_band_top_eV": {"+1": 1.82, "0": 2.08}, "formation_energy_with_fermi_level_in_mid_gap_eV": 1.96, "growth_for_these_energies": {"favours_the_defect": "most", "chemical_potentials_from_elements_at_0_K_eV": {"As": -0.2, "Sn": 0.0}, "in_equilibrium_with": ["the phases into which the crystal would decompose, in its place", "elemental Sn", "solid Sn₄As₃ from the Materials Project"]}}, "bader_charges": {"method": "Bader's partition of r²SCAN+rVV10's density in our DFT code, on VASP's structures and spins, in units of e. They are usually much smaller than formal charges.", "by_the_cell's_charge": {"+1": {"guest": 1.66, "atom_that_it_replaces": 1.33, "nearest_neighbours": [{"element": "O", "count": 4, "mean_charge": -1.28, "in_the_perfect_crystal": -1.33}]}}}, "second_code": {"method": "Our DFT code repeated the stable states in r²SCAN+rVV10 as single points on VASP's structures and spins, with its own PAW files and its own energies of the elements. It then searched each for a lower electronic state, with the spin free and the atoms held. The structures, the band edges, any change in a larger supercell and any hydrogen-like estimate are taken from the first calculation, so those aren't checked.", "formation_energy_from_the_elements_in_mid_gap": {"VASP_eV": 1.73, "dft_eV": 1.76, "difference_as_percent": 1.7}, "search_by_charge": {"+1": "It found no state more than 0.05 eV lower."}}}, "HSE06": {"method": {"name": "HSE06 supercell at one k-point, with the atoms relaxed from where r²SCAN+rVV10 left them after a search in PBEsol, and corrected for its size, with r²SCAN+rVV10's changes of energy in a larger supercell of 100 atoms at four k-points", "program": "Our DFT code, after the semilocal runs in VASP 6.6.1, with our own scripts for the search, the relaxations and the size correction", "known_error": "As it's run here, 19 levels of single donors were 0.10 eV from measured ones on average, or 32% of their mean depth. It gave no value for 1 more, which may be the harder ones. For impurities of all sorts it missed our pass mark in Ge, since it lacked over a fifth of the levels and it often mistook the change from one guest to another: 30 levels were 24% of the gap off on average, and mostly too high. The tests of the method as it's run here weren't blind: the calculation, and our rules for which values count, were refined after results on those cases had been seen, though nothing was fitted to them. With an earlier build of VASP, no larger supercell and the atoms held, a blind test missed our pass mark on 20 donors, whose depths were 0.13 eV from measured ones on average (59% of the mean depth)."}, "values": {"host_band_gap_eV": 0.33, "stable_charges": [1, 0], "transition_levels": [{"charges": "+1/0", "rests_on": "a hydrogen-like model with r²SCAN's band mass", "above_valence_band_eV": 0.32, "below_conduction_band_eV": 0.01, "kind": "shallow donor"}]}}, "DD-RSH-CAM": {"method": {"name": "DD-RSH-CAM supercell at one k-point, with the atoms relaxed from where r²SCAN+rVV10 left them after a search in PBEsol, and corrected for its size, with r²SCAN+rVV10's changes of energy in a larger supercell of 100 atoms at four k-points", "program": "Our DFT code, after the semilocal runs in VASP 6.6.1, with our own scripts for the search, the relaxations and the size correction", "known_error": "As it's run here, 20 levels of single donors were 0.15 eV from measured ones on average, or 50% of their mean depth, and mostly too deep. For impurities of all sorts it missed our pass mark in Ge, since it lacked over a fifth of the levels and it often mistook the change from one guest to another: 30 levels were 23% of the gap off on average, and mostly too high. The tests of the method as it's run here weren't blind: the calculation, and our rules for which values count, were refined after results on those cases had been seen, though nothing was fitted to them. With an earlier build of VASP, no larger supercell and the atoms held, a blind test missed our pass mark on 17 donors, whose depths were 0.19 eV from measured ones on average (79% of the mean depth)."}, "values": {"host_band_gap_eV": 0.56, "stable_charges": [1, 0], "transition_levels": [{"charges": "+1/0", "rests_on": "a hydrogen-like model with r²SCAN's band mass", "above_valence_band_eV": 0.55, "below_conduction_band_eV": 0.01, "kind": "shallow donor"}]}}}, "agreement": "The functionals r²SCAN+rVV10, HSE06 and DD-RSH-CAM agree that this defect can turn positive (a donor level), and that it is stable at a charge of +1 and 0. A level counts here however deep it is, and needn't dope the crystal. The one level that can be compared is (+1/0): r²SCAN+rVV10, HSE06 and DD-RSH-CAM make it shallow by the same hydrogen-like model, and differ by 2% of the gap. These results aren't independent: the hybrids start from r²SCAN+rVV10's structures and spins, or from each other's, and try no other charge, and r²SCAN+rVV10 takes HSE06's band edges.", "formation_energy_from_the_elements_in_mid_gap": {"about": "The guest comes from its element at 0 K, and any atom that it replaces returns to its own, so no compound limits their chemical potentials. The Fermi level is in the middle of HSE06's gap, and each method has its own lowest charge there. The elements have r²SCAN's structures and magnetic orders in each method, but for weak moments and moves worth under 0.05 eV, and any change that r²SCAN found in a larger supercell is added in each. Unless it's noted otherwise, the r²SCAN and rev-vdW-DF2 values are VASP's, shifted by our DFT code's difference from it on single points in r²SCAN. The HSE06 value comes from the same code and supercells as its levels, with no dispersion forces. The rev-vdW-DF2 value comes from single points in VASP on r²SCAN's structures and spins, at each charge within 0.5 eV of the lowest in r²SCAN. HSE06's and rev-vdW-DF2's formation energies haven't been checked against measurements.", "r²SCAN+rVV10": {"program": "VASP, shifted towards our DFT code", "charge": 1, "energy_eV": 1.76}, "HSE06": {"program": "our DFT code", "charge": 1, "energy_eV": 1.51, "by_charge_with_fermi_level_at_valence_band_top_eV": {"+1": 1.34}}, "rev-vdW-DF2": {"program": "VASP, shifted towards our DFT code", "charge": 1, "energy_eV": 1.55}, "agreement": {"on_the_sign": "they agree", "spread_eV": 0.25, "spread_as_percent_of_the_mean_size": 16}}, "explaining_quantities": {"about": "These are for the first supercell, and the charges that came out stable, except those whose energy is only an estimate. Each functional relaxes from the last one's structure, and stops once it's predicted to gain under 8 meV more (16 in r²SCAN, after its first step), so distances may be a few hundredths of an Å off its own minimum, or still the last one's. One k-point can split bonds that should be equal, by as much as 6% for a soft centre in a narrow gap, and so a splitting of that size doesn't show a real distortion. A guest's move off its site may be false too. Orbitals are Kohn–Sham ones at the supercell's one k-point, which misses the band edges, and count from that functional's own valence-band top with no correction for the cell's charge, so they aren't transition levels. The nearest atoms needn't all be bonded.", "host_band_edges_on_r²SCAN+rVV10's_structure_with_the_mean_potentials_aligned": {"r²SCAN+rVV10": {"valence_band_top_eV": 0.0, "conduction_band_bottom_eV": 0.03}, "HSE06": {"valence_band_top_eV": -0.16, "conduction_band_bottom_eV": 0.11}}, "host_static_permittivity_in_r²SCAN_principal_values": [12.6, 22.2, 22.2], "r²SCAN+rVV10": {"moments_and_shares": "within VASP's atomic spheres", "nearest_atoms_of_the_replaced_atom_Å": {"O": [2.22, 2.22, 2.22, 2.22]}, "by_charge": {"+1": {"no_atom_moved_in_this_functional": true, "nearest_atoms_Å": {"O": [1.95, 1.96, 1.96, 1.97]}, "guest_off_its_site_Å": 0.33, "largest_move_of_a_host_atom_Å": 0.13, "the_cell's_moment_μB": 0, "highest_filled_orbital": {"eV": -0.36, "percent_on_the_guest": 1}, "lowest_empty_orbital": {"eV": 1.03, "percent_on_the_guest": 2}}}}, "HSE06": {"moments_and_shares": "Hirshfeld's and Voronoi's, in our DFT code", "nearest_atoms_of_the_replaced_atom_Å": {"O": [2.21, 2.21, 2.21, 2.21]}, "by_charge": {"+1": {"nearest_atoms_Å": {"O": [1.91, 1.92, 1.92, 1.93]}, "guest_off_its_site_Å": 0.35, "largest_move_of_a_host_atom_Å": 0.15, "the_cell's_moment_μB": 0, "highest_filled_orbital": {"eV": -0.39, "percent_on_the_guest": 1}, "lowest_empty_orbital": {"eV": 1.43, "percent_on_the_guest": 2}}}}, "DD-RSH-CAM": {"moments_and_shares": "Hirshfeld's and Voronoi's, in our DFT code", "nearest_atoms_of_the_replaced_atom_Å": {"O": [2.2, 2.2, 2.2, 2.2]}, "by_charge": {"+1": {"nearest_atoms_Å": {"O": [1.91, 1.91, 1.92, 1.93]}, "guest_off_its_site_Å": 0.34, "largest_move_of_a_host_atom_Å": 0.16, "the_cell's_moment_μB": 0, "highest_filled_orbital": {"eV": -0.38, "percent_on_the_guest": 1}, "lowest_empty_orbital": {"eV": 1.68, "percent_on_the_guest": 2}}}}}, "structure": {"host": {"relaxed_in": "r²SCAN+rVV10", "relaxed_by": "our DFT code", "origin_choice": 2, "cell": {"a": 3.795, "c": 4.767}, "sites": [["Sn", "2c", 0.25, 0.25, 0.2403], ["O", "2a", 0.75, 0.25, 0]], "starting_structure": "a measured one from the Crystallography Open Database"}, "defect_in_r²SCAN+rVV10": {"supercell_vectors_Å": [[7.589, -3.795, 4.767], [3.795, 7.589, -4.767], [-3.795, 7.589, 4.767]], "the_16_nearest_atoms_from_the_guest_by_charge_Å": {"+1": [["O", 0.01, 1.77, -0.81], ["O", -0.01, -1.77, -0.82], ["O", 1.79, -0.01, -0.8], ["O", -1.8, 0.01, -0.8], ["Sn", 1.92, 1.9, -2.01], ["Sn", 1.92, -1.91, -2.0], ["Sn", -1.92, 1.91, -2.0], ["Sn", -1.92, -1.9, -2.02], ["Sn", -0.01, -3.79, 0.33], ["Sn", 0.01, 3.8, 0.34], ["Sn", -3.81, 0.01, 0.35], ["Sn", 3.81, 0.0, 0.35], ["Sn", 1.88, 1.88, 2.79], ["Sn", 1.85, -1.91, 2.81], ["Sn", -1.91, -1.87, 2.8], ["Sn", -1.91, 1.88, 2.81]]}}}, "notes": {"on all the methods": ["Charges from +3 to −3 were calculated, in a supercell of 48 atoms whose images lie 9.7 Å apart. There, at one mean-value k-point, away from Γ, VASP relaxed 43 defect structures with PBEsol, and then, with r²SCAN+rVV10, the best at each charge that the defect held. A relaxation stops, often at its first step in the second functional, once it is predicted to gain under 4 meV more in the first or 8 meV in the second (16 after its first step), and that gain is counted. One that runs out of steps may have up to 50 meV left. The size correction (after Kumagai and Oba) uses a static permittivity of 13 to 22 by axis. That permittivity may not be converged. Of the structures in PBEsol, 16 began from random distortions, at charges of +1 and 0, and two of these came to no usable end. Where PBEsol left other forms near the best there, the lowest few were relaxed in r²SCAN+rVV10 too. Last, six in PBEsol began from the best structure of a nearby charge. That stage found no clearly lower state that is counted.", "With so narrow a gap in r²SCAN the bands are far from parabolic, so the band mass is rough, and so is a shallow level's depth.", "Only the nearest neighbours are listed, so longer bonds may be left out.", "Every value leaves out spin–orbit coupling.", "The host was relaxed with its symmetry kept. On a coarser k-mesh that both codes took, VASP's gap with the supercell's PAW files differs from our DFT code's in HSE06 by +0.017 eV (+6.2%), and in DD-RSH-CAM by +0.030 eV (+8.4%).", "DD-RSH-CAM's share of exact exchange comes from the electronic permittivity in r²SCAN, and wasn't made self-consistent. Fitted to the screening in the random-phase approximation on r²SCAN's bands, its inverse range is 1.30 Å⁻¹.", "The search can still miss a lower structure. In 91 settled defects of a random sample, twelve further random starting structures at each charge that they held lowered the least energy at some Fermi level by over 0.1 eV in 11, in r²SCAN's first supercell. The median of those falls was 0.4 eV (17% of the gap), and the largest 1.9 eV. Counting unstable charges too, 27 of 424 states fell by over 0.1 eV. This record's values include no such further random structures.", "To scale any error here, 0.1 eV is 37% of this crystal's gap in HSE06. The tests and other runs of ours that the methods' notes cite mostly used earlier builds of the programs."], "on r²SCAN+rVV10": ["Aligned by the mean electrostatic potential, HSE06's valence-band top lies 0.16 eV below r²SCAN+rVV10's, and its conduction-band bottom 0.08 eV above r²SCAN+rVV10's, whose gap is 0.03 eV with the supercell's settings. Since its bands meet or nearly do, r²SCAN+rVV10's edges needn't be the same states as HSE06's, so whatever rests on them is rough. Unless it is said below, a deep level stays put while those edges move, so its depth changes by that edge's shift.", "With r²SCAN+rVV10, VASP also relaxed the states that are stable or nearly so in a larger supercell, of 100 atoms whose images lie 12.3 Å apart, and corrected them likewise. That changed their energies by −0.02 eV at +1. In that cell they and the perfect crystal were last relaxed with four k-points in place of one, which by itself changed their energies by up to 0.01 eV. The results include those changes, while the structures are the first cell's. Any other charge takes the change of the nearest one that was repeated. Counting from the valence-band top, the first cell alone gave (+1/0) shallow, about 0.011 eV from the conduction-band bottom by a hydrogen-like model.", "The level (+1/0) is shallow: no deeper state of its electron was found by a search that began in PBEsol, and a hydrogen-like model with a calculated band mass of 0.28 free-electron masses binds it by roughly 0.011 eV.", "At a charge of +1, it has 4 O at 1.96 Å, where Sn had 4 O at 2.22 Å, and lies 0.3 Å off the site.", "These energies put the crystal 40 meV per atom above its competing phases of other formulas, so it is taken as level with them, which narrows the chemical potentials' range or fixes them.", "With the Fermi level at the valence-band top, the formation energy is 3.18 eV at a charge of −1, 3.92 eV at −2 and 4.60 eV at −3. By these runs those charges are never stable, and in a larger cell the defect may not keep them.", "O₂ is taken as no richer than at 1000 K and 1 bar, and all else is at 0 K.", "The chemical potentials rest on energies at 0 K in r²SCAN+rVV10, by our DFT code, of the elements, the host and any competing phases, each relaxed within its symmetry and searched for lower magnetic states in small cells. Those phases were picked from lists of known and predicted crystals by earlier calculations and learned potentials' estimates, so one may have been missed. Unmeasured cells that seem to be only the host with a little of the guest weren't counted."], "on HSE06": ["Our DFT code then relaxed the perfect cell and six of the defect's structures in HSE06, on the same lattice but without dispersion forces. The perfect cell's atoms moved by up to 0.02 Å, which gained 0.05 eV, and the defect's structures were given the same moves beforehand. The valence-band top and the gap of 0.33 eV are HSE06's by our DFT code for the crystal's own cell, whose atoms were relaxed likewise, but on a k-mesh and with its symmetry kept. That widened the gap by 0.06 eV.", "At each structure's end our DFT code searched for a lower electronic state, with the net spin free. The atoms were held in that search, so it can miss a state that is lower only once they have moved. For the states that count it found none more than 0.03 eV lower.", "With r²SCAN+rVV10, VASP also relaxed the states that are stable or nearly so in a larger supercell, of 100 atoms whose images lie 12.3 Å apart, and corrected them likewise. That changed their energies by −0.02 eV at +1. In that cell they and the perfect crystal were last relaxed with four k-points in place of one, which by itself changed their energies by up to 0.01 eV. HSE06 wasn't run in that cell, and its energies at those charges are given the same changes. Any other charge takes the change of the nearest one that was repeated.", "As the Fermi level rises through the gap, the defect's charge goes from +1 to 0. (+1/0) is shallow: no deeper state of its electron was found, and a hydrogen-like model with a calculated band mass of 0.28 free-electron masses binds it by roughly 0.011 eV. No negative state was found to be stable in the gap (though the crossing (+1/−1) lies only 0.37 eV inside the conduction band).", "Counting from the valence-band top, the study from r²SCAN+rVV10's energies, in HSE06's gap of 0.27 eV on r²SCAN's structure, has (+1/0) shallow, about 0.011 eV from the conduction-band bottom by a hydrogen-like model.", "At a charge of +1, it has 4 O at 1.92 Å, where Sn had 4 O at 2.21 Å, and lies 0.4 Å off the site.", "At a charge of −1 it can rearrange, but the best such structure that was found misses being stable by 0.76 eV where it comes nearest: it has 2 O at 1.87 Å, where Sn had 4 O at 2.21 Å (of which 2 O are now 3.01 Å away), and lies 0.5 Å off the site.", "The defect's own relaxation in HSE06 gained 0.02 eV at +1, 0.02 eV at 0, 0.04 eV at −1, 0.03 eV at −2 and 0.08 eV at −3.", "A shallow level's depth isn't the hybrid's own, since the model takes the mass and permittivity that the study in r²SCAN used."], "on DD-RSH-CAM": ["Our DFT code then relaxed the perfect cell and six of the defect's structures in DD-RSH-CAM, on the same lattice but without dispersion forces. The perfect cell's atoms moved by up to 0.03 Å, which gained 0.26 eV, and the defect's structures were given the same moves beforehand. The valence-band top and the gap of 0.56 eV are DD-RSH-CAM's by our DFT code for the crystal's own cell, whose atoms were relaxed likewise, but on a k-mesh and with its symmetry kept. That widened the gap by 0.20 eV. DD-RSH-CAM's share of exact exchange falls from 100% at short range to 13% at long range, which is the inverse of the crystal's electronic permittivity, and is half way between at 0.4 Å.", "At each structure's end our DFT code searched for a lower electronic state, with the net spin free. The atoms were held in that search, so it can miss a state that is lower only once they have moved. For the states that count it found none more than 0.03 eV lower.", "With r²SCAN+rVV10, VASP also relaxed the states that are stable or nearly so in a larger supercell, of 100 atoms whose images lie 12.3 Å apart, and corrected them likewise. That changed their energies by −0.02 eV at +1. In that cell they and the perfect crystal were last relaxed with four k-points in place of one, which by itself changed their energies by up to 0.01 eV. DD-RSH-CAM wasn't run in that cell, and its energies at those charges are given the same changes. Any other charge takes the change of the nearest one that was repeated.", "As the Fermi level rises through the gap, the defect's charge goes from +1 to 0. (+1/0) is shallow: no deeper state of its electron was found, and a hydrogen-like model with a calculated band mass of 0.28 free-electron masses binds it by roughly 0.011 eV. No negative state was found to be stable in the gap (though the crossing (+1/−1) lies only 0.22 eV inside the conduction band).", "Counting from the valence-band top, the study from r²SCAN+rVV10's energies, in HSE06's gap of 0.3 eV, has (+1/0) shallow, about 0.011 eV from the conduction-band bottom by a hydrogen-like model.", "At a charge of +1, it has 4 O at 1.91 Å, where Sn had 4 O at 2.20 Å, and lies 0.3 Å off the site.", "At a charge of −1 it can rearrange, but the best such structure that was found misses being stable by 0.45 eV where it comes nearest: it has 2 O at 1.84 Å, where Sn had 4 O at 2.20 Å (of which 2 O are now 2.98 Å away), and lies 0.5 Å off the site.", "The defect's own relaxation in DD-RSH-CAM gained 0.04 eV at +1, 0.04 eV at 0, 0.09 eV at −1, 0.08 eV at −2 and 0.14 eV at −3.", "A shallow level's depth isn't the hybrid's own, since the model takes the mass and permittivity that the study in r²SCAN used. In our tests on oxides of Zn, Cd or main-group metals, DD-RSH-CAM's gap was usually wider than the measured one, in nine of them by 0.7 eV on average. So this gap may be too wide, and levels may lie nearer one edge or both than is given."]}, "run_times": ["HSE06 single point, with a search for lower states, in our DFT code (48 atoms): 163 s on 8 vCPUs (AMD EPYC).", "HSE06 relaxation, with a search for lower states, in our DFT code, 7 runs (48 atoms): 127 to 882 s each on 8 vCPUs (AMD EPYC, Intel Xeon).", "HSE06 band edges of the host in our DFT code (4 atoms): 5 s on 16 vCPUs (AMD EPYC).", "HSE06 relaxation of the host's own cell in our DFT code (4 atoms): 30 s on 8 vCPUs (Intel Xeon).", "HSE06 band edges of the host in our DFT code (4 atoms): 15 s on 8 vCPUs (AMD EPYC).", "DD-RSH-CAM single point, with a search for lower states, in our DFT code (48 atoms): 249 s on 8 vCPUs (AMD EPYC).", "DD-RSH-CAM relaxation, with a search for lower states, in our DFT code, 8 runs (48 atoms): 233 to 1,604 s each on 8 vCPUs (AMD EPYC, Intel Xeon).", "DD-RSH-CAM band edges of the host in our DFT code (4 atoms): 12 s on 16 vCPUs (AMD EPYC).", "DD-RSH-CAM relaxation of the host's own cell in our DFT code (4 atoms): 20 s on 8 vCPUs (AMD EPYC).", "DD-RSH-CAM band edges of the host in our DFT code (4 atoms): 45 s on 8 vCPUs (Intel Xeon).", "HSE06 single point of a reference in our DFT code, 2 runs (2 atoms): 22 to 57 s each on 8 vCPUs (AMD EPYC).", "r²SCAN+rVV10 single point, with a search for lower states, in our DFT code, 2 runs (48 atoms): 29 to 37 s each on 8 vCPUs (AMD EPYC).", "r²SCAN+rVV10 single point of a reference in our DFT code, 2 runs (2 atoms): 4 to 8 s each on 8 vCPUs (AMD EPYC, Intel Xeon)."]}